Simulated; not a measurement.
{"formula": "Ba3Er2P4S16", "space_group": "Pbcn", "property": "relaxed structure and ground state", "method": {"name": "PBE0", "program": "our DFT code", "in_general": "The crystal is relaxed with density functional theory in our DFT code, a plane-wave PAW code, using PBE0, a hybrid functional with a quarter of exact exchange, with spin. DFT starts from a learned potential's guess (PET-MAD or PET-OMat) where that lies near the starting structure, and from the starting structure too where the guess goes far. A few collinear magnetic orders are tried wherever a moment survives, and the relaxation keeps the starting symmetry unless such an order lowers it. All this is at 0 K, for perfectly ordered crystals, without zero-point energy, spin–orbit coupling, a Hubbard U or long-range dispersion forces. Here r²SCAN relaxes each crystal first and searches its magnetic orders. PBE0 then relaxes it again on a coarser k-mesh, and its energy is corrected to the usual mesh by the change that r²SCAN shows between the two. In HSE06, where we tested it, that leaves an error of about 2 meV per atom in an insulator, and up to 20 in a metal. Where both functionals give a crystal no moments and a gap of over 0.15 eV, and r²SCAN shows that the coarser mesh displaces its structure, that is corrected in the same way.", "caveats": ["Here k is in the reciprocal axes of the conventional cell. PBE0 is meant for wide gaps. In our tests, those that it put under 5 eV were 0.5 eV too wide on average, though ZnO's and AgCl's were a little too narrow.", "Holding 4f in the core can leave false steps in formation energy against La and Lu, which keep it in the valence. We haven't measured them in PBE0. A frozen 4f shell overstates the lanthanides' contraction. In our r²SCAN tests against measured cells, insulators' volumes were typically 2% too large with Pr or Nd and 1 to 2% too small with Dy to Tm, against 0.5% too large with Y, La or Lu.", "Our PAW files hold the 4f electrons of Er in the core, as those of a trivalent ion, so its 4f moments and levels are left out unless a method treats that shell by name."]}, "notes": ["Er is calculated as trivalent, with its 4f electrons held in the core, so their moment and levels are left out. Its PAW file is pslibrary's, regenerated by Quantum ESPRESSO 7.5's atomic code with an added f projector that was set by agreement with VASP.", "Holding 4f in the core can leave false steps in formation energy against La and Lu, which keep it in the valence. We haven't measured them in PBE0. A frozen 4f shell overstates the lanthanides' contraction. In our r²SCAN tests against measured cells, insulators' volumes were typically 2% too large with Pr or Nd and 1 to 2% too small with Dy to Tm, against 0.5% too large with Y, La or Lu."], "values": {"volume_Å3_per_atom": 25.33, "density_g_per_cm3": 3.63, "band_gap_eV": 4.19, "least_direct_gap_eV": 4.21, "magnetic_order_without_4f_moments": "none"}, "structure": {"cell": {"a": 19.294, "b": 10.359, "c": 12.674}, "sites": [["Ba", "4c", 0, 0.1149, 0.25], ["Ba", "8d", 0.2264, 0.2079, 0.605], ["Er", "8d", 0.073, 0.3733, 0.8872], ["P", "8d", 0.1016, 0.495, 0.14], ["P", "8d", 0.1312, 0.067, 0.9504], ["S", "8d", 0.0163, 0.3884, 0.0983], ["S", "8d", 0.0326, 0.1232, 0.9148], ["S", "8d", 0.0678, 0.322, 0.6705], ["S", "8d", 0.1479, 0.0728, 0.1105], ["S", "8d", 0.1499, 0.11, 0.3925], ["S", "8d", 0.1504, 0.4345, 0.2699], ["S", "8d", 0.166, 0.4953, 0.5143], ["S", "8d", 0.1905, 0.2126, 0.8846]], "relaxed_in": "PBE0", "starting_structure": "a measured one from the Crystallography Open Database", "before_relaxation": {"space_group": "Pbcn", "cell": {"a": 19.078, "b": 10.241, "c": 12.568}, "sites": [["Ba", "4c", 0, 0.1194, 0.25], ["Ba", "8d", 0.2274, 0.2111, 0.6118], ["Er", "8d", 0.0734, 0.3715, 0.8872], ["P", "8d", 0.1023, 0.4947, 0.1401], ["P", "8d", 0.1311, 0.062, 0.9516], ["S", "8d", 0.0155, 0.3874, 0.0987], ["S", "8d", 0.0315, 0.1196, 0.9151], ["S", "8d", 0.0689, 0.3196, 0.6696], ["S", "8d", 0.1469, 0.0697, 0.1135], ["S", "8d", 0.15, 0.1176, 0.3943], ["S", "8d", 0.1518, 0.4326, 0.2702], ["S", "8d", 0.1676, 0.4948, 0.5137], ["S", "8d", 0.192, 0.2083, 0.8853]]}}, "measured": ["The calculation began from the structure of COD 4000671 (Klawitter et al., Chemistry of Materials, 2005, doi:10.1021/cm051860n)."], "notes_on_the_results": {"notes": ["Relaxed Ba₃Er₂P₄S₁₆: space group Pbcn, 100 atoms in the primitive cell, 25.33 Å³ per atom, 3.63 g/cm³", "Neighbours: Ba1 has 8 S at 3.29 to 3.44 Å [distorted BaS₈ cube]. Ba2 has 9 S at 3.23 to 3.61 Å. Er has 8 S at 2.73 to 3.02 Å. P1 and P2 have 4 S at 2.00 to 2.07 Å. S1 and S3 have 1 P at 2.04 to 2.05 Å, 2 Er at 2.80 to 3.02 Å and 1 Ba at 3.38 to 3.44 Å. S2 and S6 have 1 P at 2.00 to 2.04 Å, 1 Er at 2.73 to 2.90 Å and 1 Ba at 3.29 to 3.49 Å. S4 has 1 P at 2.06 Å and 3 Ba (1 at 3.28, 1 at 3.32 and 1 at 3.38 Å). S5 has 1 P at 2.01 Å and 2 Ba at 3.23 and 3.41 Å. S7 and S8 have 1 P at 2.02 to 2.07 Å, 1 Er at 2.77 to 2.81 Å and 2 Ba at 3.24 to 3.61 Å. The shortest Ba–P distance is 3.91 Å.", "Formation energy: −1.337 eV per atom, from bcc Ba (space group Im-3m), hcp Er (space group P6_3/mmc), black P (space group Cmce; measured enthalpies usually start from red P or else from white P, which lies higher) and orthorhombic S₈ (space group Fddd).", "Magnetism: no moments. Er's 4f moment is left out, since its 4f electrons are held in the core.", "r²SCAN had relaxed the crystal to 25.16 Å³ per atom.", "Band gap (PBE0): 4.19 eV, indirect, from Γ to a point near k = (0.04, 0.23, 0.23). At their nearest, the two edges' k-points lie 0.18 Å⁻¹ apart. The least direct gap is 4.21 eV, at a point near k = (0, 0, 0.17). On this structure r²SCAN's gap is 2.80 eV, and its least direct gap is 2.82 eV. Here k is in the reciprocal axes of the conventional cell. PBE0 is meant for wide gaps. In our tests, those that it put under 5 eV were 0.5 eV too wide on average, though ZnO's and AgCl's were a little too narrow."]}, "run_times": {"this_calculation": ["The learned potential PET-OMat, first guess at the structure, which DFT may not use (100 atoms): 16 s on 4 vCPUs (AMD EPYC).", "Our DFT code, r²SCAN single point, 4 runs (100 atoms): from 27 s (2 k-points) to 3.1 min (18 k-points) on 16 vCPUs, summing to 6.1 min.", "Our DFT code, r²SCAN relaxation (100 atoms, 4 k-points, 6 steps): 1.9 min on 16 vCPUs (Intel Xeon).", "Our DFT code, PBE0 relaxation (100 atoms, 2 k-points, 7 steps): 7.6 h on 32 vCPUs (Intel Xeon).", "Our DFT code, r²SCAN single point with band energies, 3 runs (100 atoms, 4 k-points): from 62 s (bands at 17 k-points) to 2.0 min (bands at 36 k-points) on 16 vCPUs (AMD EPYC), summing to 4.2 min.", "Our DFT code, PBE0 single point with band energies (100 atoms, 2 k-points, bands at 2 k-points): 3.5 h on 32 vCPUs (Intel Xeon).", "Together these used 358 vCPU-hours."]}}